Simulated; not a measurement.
{"formula": "La3Mo4O16F", "space_group": "P-1", "property": "point defect", "of": {"defect": "O on F's site"}, "method": {"name": "HSE06 supercell at one k-point, with the atoms held where r²SCAN left them after a search in PBEsol, and corrected for its size", "program": "VASP 6.6.1, with our DFT code for the band gap and the permittivities, and pydefect 0.10.1 for the correction"}, "notes": ["Charges from +1 to −1 were calculated, in a supercell of 96 atoms whose images lie 9.4 Å apart. There, at one mean-value k-point, away from Γ, VASP relaxed ten defect structures with PBEsol, and then, with r²SCAN, the best at each charge that the defect held. A relaxation stops, often at its first step in the second functional, once it is predicted to gain under 4 meV more in the first or 8 meV in the second, and that gain is counted. One that runs out of steps may have up to 50 meV left. The size correction (after Kumagai and Oba) uses a static permittivity of 11.8 to 14.1 by axis.", "Only the nearest neighbours are listed, so longer bonds may be left out.", "In such a compound of Mo, HSE06's gap may be too wide as well as too narrow, and the levels' depths err with it.", "The remaining notes are on the crystal's structure and ground state.", "In a wide-gap oxide of Ti, V, Nb, Ta, Mo or W, the gap in r²SCAN is typically 0 to 15% below the measured edge of absorption, by our tests."], "caution": "Some of these results are doubtful; see the notes after them.", "structure": {"cell": {"a": 7.255, "b": 7.461, "c": 14.74, "alpha": 102.36, "beta": 101.33, "gamma": 100.24}, "sites": [["La", "2i", 0.1085, 0.1643, 0.2389], ["La", "2i", 0.2162, 0.7206, 0.3774], ["La", "2i", 0.2797, 0.6555, 0.1052], ["Mo", "2i", 0.1603, 0.4255, 0.8309], ["Mo", "2i", 0.2286, 0.2598, 0.4883], ["Mo", "2i", 0.3089, 0.0918, 0.015], ["Mo", "2i", 0.4003, 0.9246, 0.6715], ["O", "2i", 0.0291, 0.7859, 0.2139], ["O", "2i", 0.0697, 0.2275, 0.5616], ["O", "2i", 0.0915, 0.5448, 0.9321], ["O", "2i", 0.1249, 0.543, 0.7412], ["O", "2i", 0.1429, 0.9613, 0.9081], ["O", "2i", 0.164, 0.4168, 0.4186], ["O", "2i", 0.191, 0.9176, 0.7151], ["O", "2i", 0.2086, 0.0572, 0.3921], ["O", "2i", 0.24, 0.3051, 0.0436], ["O", "2i", 0.2631, 0.9957, 0.1141], ["O", "2i", 0.3346, 0.8928, 0.5466], ["O", "2i", 0.3951, 0.388, 0.8611], ["O", "2i", 0.4349, 0.8498, 0.2765], ["O", "2i", 0.4505, 0.8272, 0.0001], ["O", "2i", 0.4635, 0.3375, 0.5595], ["O", "2i", 0.4752, 0.2444, 0.3], ["F", "2i", 0.2317, 0.4854, 0.2309]], "relaxed_in": "r²SCAN", "starting_structure": "a calculated one from the Materials Project"}, "values": {"host_band_gap_eV": 5.09, "stable_charges": [1, -1], "further_charges_may_be_stable": true, "transition_levels": [{"charges": "+1/-1", "above_valence_band_eV": 1.98, "below_conduction_band_eV": 3.11}]}, "ground_state": {"method": "r²SCAN", "program": "our DFT code", "energy_above_hull_meV_per_atom": 8, "magnetic_order": "none"}, "notes_on_the_results": {"notes": ["VASP then ran HSE06 on three of the defect's structures and on the perfect cell, with the atoms held. Those are the states that were stable in r²SCAN or might become so, and the hybrid hasn't tested any other charge. The valence-band top is the perfect cell's highest level, moved by r²SCAN's step from its k-point to the true top, and the gap of 5.1 eV is HSE06's by our DFT code.", "As the Fermi level rises through the gap, the defect's charge goes from +1 to −1. (+1/−1) lies 1.98 eV above the valence-band top and 3.11 eV below the conduction-band bottom. It takes more than one electron at once, but there the charge 0 lies 0.02 eV higher, so near that a negative U isn't shown.", "Counting from the valence-band top, the study from r²SCAN's energies, in the same gap, has (+1/0) at 1.76 eV; (0/−1) at 1.91 eV.", "At a charge of −1, it has 3 La at 2.25 to 2.35 Å and 6 O at 2.72 to 3.12 Å, where F had 3 La at 2.44 to 2.51 Å and 6 O at 2.68 to 2.95 Å. At a charge of +1, it has 3 O at 1.50 to 2.76 Å and 2 La at 2.52 Å, where F had 3 La at 2.44 to 2.51 Å and 6 O at 2.68 to 2.95 Å (of which 1 La is now 3.18 Å away and 3 O are now 3.04 to 3.47 Å away), and lies 1.0 Å off the site.", "At a charge of +1 at least one starting structure didn't settle, or rearranged the whole cell, and is left out."], "on_the_method": {"known_error": "This sort of defect wasn't checked systematically, but donors' levels deeper than 0.1 eV were 0.3 eV from measured ones on average, and anion vacancies' 0.5 eV."}}, "run_times": {"this_property": ["Our DFT code, r²SCAN single point (48 atoms, 18 k-points): 17 s on 16 vCPUs (AMD EPYC).", "Our DFT code, HSE06 single point with band energies (48 atoms, 8 k-points, bands at 5 k-points): 8.1 min on 32 vCPUs (AMD EPYC).", "Our DFT code, r²SCAN single point with band energies (48 atoms, 32 k-points, bands at 4 k-points): 11 s on 16 vCPUs (AMD EPYC).", "Our DFT code, r²SCAN DFPT Γ-point phonons, permittivity and Born charges with their ground state (48 atoms, 18 k-points, further k-points of its own for the field's response): 5.0 min on 16 vCPUs (AMD EPYC).", "pydefect, finite-size charge corrections, 11 runs: 2 to 3 s each on 4 vCPUs, summing to 25 s.", "Its runs, timed or not, include those on the perfect crystal, and the semilocal search for the defect's structures."]}}